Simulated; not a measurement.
{"formula": "TlFe3(SO4)2(OH)6", "space_group": "R-3m", "property": "lattice thermal conductivity", "of": {"temperature_K": 300}, "method": {"name": "the phonons' Boltzmann equation with three-phonon, four-phonon and isotope scattering but none by spins, and wave-like tunnelling between branches, on forces from r²SCAN+U", "program": "The DFT code, phono3py 4.13 and FourPhonon 1.3, with our own scripts for the force constants", "known_error": "In our test of r²SCAN near 300 K on 7 crystals with such strongly damped phonons, it was typically a factor of 1.4 from the measured value, and mostly too low. None of those was a metal or a magnet, or held hydrogen."}, "notes": ["The conductivity is a mean over directions, for the perfect lattice as it is at 0 K, whether or not that survives to this temperature.", "The force constants were fitted to the forces in 54 randomly displaced supercells, with Born charges found by perturbation theory with PBEsol+U, on the crystal as relaxed in that, with a U of 3.5 eV on Fe.", "The strongest bonds set the cubic forces' share, which says little of a loosely held atom.", "The carriers' medians are weighted by the heat that each mode carries, and that of the free path needn't be the product of the other two. These medians follow whichever modes still carry the heat, so more scattering can raise them.", "Branches are counted from the lowest at each wavevector.", "The phonons' mesh has 225 wavevectors, and a listed mode's share of the heat is that of all its equivalent wavevectors together. The modes nearest Γ also stand for the longer waves that the mesh misses, so their shares, and those of the lowest frequencies, depend on the mesh. The four-phonon rates are sampled at random, so the lifetime and share of a mode that is scattered mostly that way can be far off.", "Tunnelling between branches is in the conductivity, and is left out of the shares of the heat and of the medians.", "Hydrogen's zero-point motion is large, and its effect on the force constants is left out. In our test, r²SCAN gave LiH 1.5 times its measured conductivity, and NaH 3 times a pressed pellet's.", "The heat capacity and the diffusivity too are the vibrations' alone.", "Wavevectors q are in the reciprocal axes of the conventional cell.", "The vibrations are calculated without spin–orbit coupling, which can shift them with such heavy atoms.", "The remaining notes are on the crystal's structure and ground state.", "In our tests on oxides, the gap in r²SCAN with a U missed measured ones by 0.5 eV on average, and was about as often too wide as too narrow.", "r²SCAN+U can choose the wrong magnetic order, or give one to a crystal that really has none."], "caution": "Some of these results are doubtful; see the notes after them.", "structure": {"cell": {"a": 7.365, "c": 17.638}, "sites": [["Tl", "3a", 0, 0, 0], ["Fe", "9d", 0.5, 0, 0.5], ["H", "18h", 0.1382, 0.8618, 0.5557], ["S", "6c", 0, 0, 0.3053], ["O", "6c", 0, 0, 0.3882], ["O", "18h", 0.1097, 0.8903, 0.7235], ["O", "18h", 0.1281, 0.8719, 0.1373]], "relaxed_in": "r²SCAN+U (U = 2.5 eV on Fe)", "starting_structure": "a measured one from the Crystallography Open Database"}, "values": {"conductivity_W_per_m_K": 1.7, "conductivity_by_axis_W_per_m_K": {"a": 1.8, "b": 1.8, "c": 1.6}, "isotopically_pure_conductivity_W_per_m_K": 1.7, "conductivity_in_100_nm_grains_W_per_m_K": 1.5, "conductivity_by_axis_within_one_100_nm_grain_W_per_m_K": {"a": 1.6, "b": 1.6, "c": 1.2}, "frequency_below_which_heat_is_carried_in_100_nm_grains_cm-1": {"50%": 60, "90%": 262}, "percent_of_heat_by_the_lowest_three_branches_in_100_nm_grains": 53, "lattice_thermal_diffusivity_mm2_per_s": 0.73, "isochoric_heat_capacity_MJ_per_m3_K": 2.38, "heat_carriers": {"median_free_path_nm": 14, "median_speed_km_per_s": 1.9, "median_lifetime_ps": 8.0, "percent_of_heat_capacity_that_carries_half_the_heat": 0.8}, "frequency_below_which_heat_is_carried_cm-1": {"50%": 46, "90%": 232}, "percent_of_heat_by_frequency_cm-1": {"0 to 50": 52, "50 to 100": 27, "100 to 150": 7, "150 to 200": 2, "200 to 250": 3, "250 to 300": 2, "300 to 350": 2, "over 350": 4}, "percent_of_heat_by_branch": {"1": 22, "2": 19, "3": 20, "4": 6, "5": 10, "6": 1, "7 to 78": 22}, "modes_that_carry_the_most_heat": [{"branch": 1, "at": "q = (1/5, 0, 0)", "equivalent_wavevectors": 6, "frequency_cm-1": 27, "speed_km_per_s": 2.4, "lifetime_ps": 21, "percent_of_heat": 8.0}, {"branch": 3, "at": "q = (0, 0, 1/3)", "equivalent_wavevectors": 2, "frequency_cm-1": 22, "speed_km_per_s": 3.5, "lifetime_ps": 48, "percent_of_heat": 7.0}, {"branch": 2, "at": "q = (1/5, 0, 0)", "equivalent_wavevectors": 6, "frequency_cm-1": 31, "speed_km_per_s": 1.9, "lifetime_ps": 24, "percent_of_heat": 6.0}, {"branch": 1, "at": "q = (0, 1/5, 1/3)", "equivalent_wavevectors": 6, "frequency_cm-1": 31, "speed_km_per_s": 2.1, "lifetime_ps": 17, "percent_of_heat": 3.7}, {"branch": 1, "at": "q = (1/5, 0, 1/3)", "equivalent_wavevectors": 6, "frequency_cm-1": 29, "speed_km_per_s": 1.9, "lifetime_ps": 20, "percent_of_heat": 3.6}, {"branch": 1, "at": "q = (0, 0, 1/3)", "equivalent_wavevectors": 2, "frequency_cm-1": 16, "speed_km_per_s": 2.5, "lifetime_ps": 34, "percent_of_heat": 2.6}, {"branch": 2, "at": "q = (0, 0, 1/3)", "equivalent_wavevectors": 2, "frequency_cm-1": 16, "speed_km_per_s": 2.5, "lifetime_ps": 34, "percent_of_heat": 2.6}, {"branch": 5, "at": "q = (1/5, 0, 0)", "equivalent_wavevectors": 6, "frequency_cm-1": 72, "speed_km_per_s": 3.6, "lifetime_ps": 5.2, "percent_of_heat": 2.4}], "heat_capacity_weighted_anharmonic_linewidth_percent_of_frequency": 7.5, "that_linewidth_without_four_phonon_scattering_percent": 1.9, "cubic_forces_at_classical_thermal_displacements_percent_of_harmonic": 16, "four_phonon_percent_of_heat_carrying_phonons_scattering": 19, "tunnelling_percent_of_conductivity": 27}, "ground_state": {"method": "r²SCAN+U", "program": "dft", "energy_above_hull_meV_per_atom": 0, "magnetic_order": "ferrimagnetic", "kind_of_order_is_decided_in_this_method": false}, "notes_on_the_results": {"notes": ["The forces are those of the ferrimagnetic state that was calculated, at 0 K. Its spins then have less symmetry than the crystal, so the fit averages the force constants over their domains, and misses the harmonic forces by 0.6%. Heat that the spins carry is left out, and so is their scattering of phonons. That scattering would lower the lattice's part, above all where the spins are disordered. In our test at 300 K, MnF₂, MnO and MnTe, and NiO and Fe₂O₃ with a U, came out at 0.7 to 1.4 times their measured conductivities, but Cr₂O₃ at 3.4 times.", "The conductivity would be 21% higher without four-phonon scattering, and unchanged in the relaxation-time approximation.", "Our own correction for the longest sound waves, which phono3py's mesh samples poorly, gives 10% of the conductivity.", "The grains' walls are taken to scatter every phonon. The conductivity in grains includes 0.47 W/(m K) of tunnelling, which was calculated again with the walls' scattering added to the modes' widths. The values by axis within one grain include tunnelling.", "Tunnelling isn't calculated again for the mean values without four-phonon scattering and with one isotope of each element, but is held at 0.47 W/(m K).", "By the fitted force constants, the lowest optical mode at Γ is 52 cm⁻¹, moving the atoms mostly perpendicular to c, with 65% of its kinetic energy on Tl, 16% on O and 14% on Fe; and the lowest mode of the waves that double the cell, at q = (1/2, 0, 1/2), is 39 cm⁻¹, moving the atoms mostly perpendicular to c, with 87% of its kinetic energy on Tl. Under 40 cm⁻¹ the fit can be off by tens of cm⁻¹, and can hide a weak instability. A mode can be low because its atoms are heavy, so these shares needn't show which atom is held most loosely.", "At 300 K its phonons are strongly damped. Heat then also shifts their frequencies, which is left out, and can change the value by a third or more.", "The widths and the four-phonon share may be too high, and the conductivity too low, since the crystal has stiff bonds, with phonons up to 3633 cm⁻¹, and where such bonds swing, as in a molecular ion, this method can overstate four-phonon scattering.", "A separate calculation of its harmonic spectrum, by frozen waves, found no imaginary mode at its own wavevectors.", "The remaining notes are on the crystal's structure and ground state.", "The crystal's relaxation began in space group R32 with 26 atoms in the primitive cell, and ended within 0.03 Å of the higher symmetry of space group R-3m.", "The magnetic order is undecided, since the lowest states are too close to rank with confidence.", "The gap depends on the order: in r²SCAN+U and on the same k-points, another state, with opposed spins and no net moment, has a gap that is 0.17 eV wider.", "A non-collinear magnetic order, of which none was calculated, is likely to be lower.", "In its magnetic order, a distortion shifts atoms by up to 0.01 Å, which is averaged out in the structure that is given."]}, "run_times": {"this_property": ["Drawing of randomly displaced supercells: 3 s on 4 vCPUs (Intel Xeon).", "r²SCAN+U single point, 58 runs (spin-polarised): from 20 s (78 atoms, 12 k-points) to 2.3 min (130 atoms, 24 k-points) on 16 vCPUs (AMD EPYC), summing to 41 min.", "PBEsol+U single point (26 atoms, 36 k-points, spin-polarised): 19 s on 4 vCPUs (AMD EPYC).", "PBEsol+U relaxation, 2 runs (26 atoms, spin-polarised): 17 s (36 k-points, 8 steps) and 17 s (144 k-points, 2 steps) on 16 vCPUs (AMD EPYC).", "PBEsol+U single point with band energies, 2 runs (26 atoms, 144 k-points, spin-polarised): 15 s (bands at 11 k-points) and 22 s (bands at 78 k-points) on 16 vCPUs (AMD EPYC).", "PBEsol+U DFPT permittivity and Born charges with their ground state (26 atoms, 96 k-points, further k-points of its own for the field's response, spin-polarised): 91 s on 16 vCPUs (AMD EPYC).", "phono3py and FourPhonon, phonon Boltzmann transport with three-phonon scattering and randomly sampled four-phonon processes, after a fit of force constants to given forces (26 atoms, 225 three-phonon q-points): 4.2 min on 16 vCPUs (AMD EPYC).", "Together these used 13 vCPU-hours."]}}